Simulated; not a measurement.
{"formula": "Sc2WC2", "space_group": "C2/c", "property": "Bader charges", "method": {"name": "r²SCAN, with Bader's analysis of the density", "program": "our DFT code", "known_error": "In our tests on over 100 crystals, our DFT code's and VASP's mean charges of an element differed by 0.01 e in the median, and by about 0.3 e at most, in perchlorates, where our DFT code's match a calculation with all the electrons."}, "notes": ["A Bader charge is not an oxidation state: in a salt it's usually smaller, and in an alloy it also counts how the atoms share the space.", "Our own script averages the atoms' charges, and gives any maximum of the density on a bond between two like atoms of a non-metal or metalloid to those atoms.", "Electrons between the atoms, as in an electride, count as an atom's unless the density has a maximum there.", "The values leave out spin–orbit coupling."], "values": {"mean_charges_e": {"Sc": 1.58, "W": 0.68, "C": -1.92}, "mean_basin_volumes_Å3": {"Sc": 10.9, "W": 20.3, "C": 13.9}}, "structure": {"cell": {"a": 5.47, "b": 9.742, "c": 5.487, "beta": 106.88}, "sites": [["Sc", "4e", 0, 0.0844, 0.25], ["Sc", "4e", 0, 0.7614, 0.25], ["W", "4e", 0, 0.4503, 0.25], ["C", "8f", 0.2296, 0.418, 0.9992]], "relaxed_in": "r²SCAN", "starting_structure": "a calculated one from the Alexandria database"}, "ground_state": {"method": "r²SCAN", "program": "our DFT code", "energy_above_hull_meV_per_atom": 0, "magnetic_order": "none"}, "run_times": {"this_property": ["Our DFT code, r²SCAN single point with Bader charges (10 atoms, 648 k-points): 13 s on 16 vCPUs (AMD EPYC)."]}}